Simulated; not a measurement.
{"film": "amorphous InGaZnO₄", "defect": "an oxygen vacancy", "method": "Plane-wave PAW DFT in VASP 6.6.1, with the potentials In_d, Ga_d_GW, Zn, O and H, at 450 eV, in a periodic amorphous cell of about 72 metal atoms, made self-consistent at the one k-point (¼, ¼, ¼). Each run begins with a rough one in PBEsol, which in a charged cell gives a BRMIX warning, as it starts from neutral atoms. Every run is a single point at a structure that r²SCAN relaxed in our DFT code, in a cell that a learned potential had quenched. A defect's structure is a minimum from a search about one site. It needn't be the lowest there, nor its charge the stable one. The cell has one defect for about 100 O, and a uniform background cancels any charge. Its O are matched to the perfect film's by the least movement, which also names any vacant site, and a distance from the defect is from the nearest of that site and its H. r²SCAN and LAK are meta-GGAs, and HSE06 is a screened hybrid. A quadrupole coupling, as NMR sees it, is C_Q = eQV_zz/h, where V_zz is the largest principal value in size of the electric field gradient at the nucleus, with the atoms at rest and no spin. η is that tensor's asymmetry, from 0 to 1, and near 1 the sign of C_Q means little. Q is 2.85783 for ²H, −25.58 for ¹⁷O, 772 for ¹¹⁵In, 107 for ⁷¹Ga and 122 for ⁶⁷Zn, in mb (Pyykkö, Mol. Phys. 116, 1328, 2018), the last good to 8%. The cores are frozen, so their polarisation is left out. The atoms described are any H, any hydroxyl's O, the nearest metal to any H on metal and, where electrons are trapped, the nearby metal or pair of metals whose spheres gain most s electrons in r²SCAN. Beside an H, those must also match the metals that hold the electrons in our DFT code. If that leaves no O or no metal, the most changed one is added, which is that within 4 Å whose 1s level the defect moves most, up or down. In, Ga and Zn count as bonded to O within 2.65, 2.35 and 2.5 Å, and to H within 2.45, 2.2 and 2.25, and H to O within 1.3.", "film's_making": "The film is modelled by 8 cubic, periodic and stoichiometric cells of 168 atoms, with no surface and no hydrogen of their own. A learned potential cooled each from a melt, at 10 K/ps from 1,900 to 700 K, at no pressure. r²SCAN relaxed the cells to zero pressure, though a cube keeps a shear stress of about 1 GPa, and aged them: it put a vacancy (neutral, and +2) or a proton at each O, or a hydride beside each metal atom, relaxed, undid that and relaxed again, and kept any form that was over 0.04 eV lower with no O–O or metal–metal bond. A wider search can still find lower ones. A sputtered or ALD film isn't made so, and its structure may differ.", "known_errors": "Against PySCF's r²SCAN with all electrons in 11 small molecules, the gradients at In, Ga and Zn were on average 10 to 12% too small with the usual potentials, and 2 to 4% with semicore ones, which free the next s and p shells. With either they were about 4% too small at O, and 3% too large at H. In four cells of amorphous InGaZnO₄, semicore potentials raised In's by 10%, Ga's by 9% and Zn's by 4%. No value here is corrected for that. In five defects' cells with the usual potentials, a cutoff of 600 eV or four k-points moved an element's in r²SCAN by under 1% on average. No larger cell was tried, and no second code has repeated a film.", "lab_check": "Against seven measured couplings of Zn, Ga and O in crystalline oxides and hydroxides, r²SCAN's median miss was 20%, which misses our bar of 15%, LAK's 20% and HSE06's 18%. r²SCAN's were 20 to 26% too small at three Ga, 43% at the one Zn, and up to 17% too large at three O. With semicore potentials, which we tried afterwards, its median miss was 18%. We found none at In or H, or in a film.", "series": "Quadrupole couplings: oxygen vacancies in amorphous InGaZnO₄", "cell": {"name": "cell 6, site 73", "atoms_with_no_defect": "In24 Ga24 Zn24 O96", "side_Å": 12.75, "film's_density_g/cm³": 5.84}, "charge": "0", "metals_about_the_vacant_site_in_the_perfect_film": "In3Ga", "atoms_within_4_Å_of_the_defect_or_described_below,_by_their_numbers_in_this_cell,_xyz_in_Å": "the vacant site: 0.00 0.00 0.00; Ga 32: -1.66 -0.18 0.79; In 12: 1.55 -1.21 0.05; In 9: -0.59 -0.58 -2.17; O 163: -1.81 1.67 0.27; In 0: -0.01 2.52 -0.50; O 157: -2.44 -0.57 -1.04; O 138: -0.07 1.40 -2.32; O 154: 2.77 0.54 0.53; O 152: 1.28 -1.57 -2.10; O 133: -1.22 -0.82 2.56; O 116: 1.76 -1.36 2.17; O 149: 0.57 -3.19 0.29; Ga 41: 0.24 -1.74 3.16; O 110: 0.94 1.82 2.98; O 93: 1.90 3.09 0.19; In 2: 2.53 0.55 2.71; O 144: -1.36 -2.69 -2.25; Zn 65: -3.29 1.26 -1.37; O 108: -3.49 -0.42 1.42; Ga 30: -2.91 -2.39 -1.29", "about_this_form": ["In r²SCAN this form's highest filled level lies over the conduction edge or within 0.3 eV of it, so in a larger cell the band may take its electrons."], "nuclei": [{"nucleus": "¹⁷O of atom 163", "is": "the most changed O within 4 Å", "neighbours_(and_how_many_O_each_metal_has)": "Ga at 1.92 Å (4 O), Zn at 1.97 Å (4 O), In at 2.13 Å (5 O), Zn at 2.25 Å (5 O)", "from_the_defect_Å": 2.48, "in_the_perfect_film": "Ga at 1.93 Å (5 O), Zn at 1.94 Å (4 O), Zn at 2.13 Å (5 O), In at 2.16 Å (6 O)", "moved_from_there_Å": 0.17, "in_the_perfect_film_in_r²SCAN": {"C_Q_MHz": -1.06, "η": 0.27}, "C_Q_MHz": {"r²SCAN": 2.17, "LAK": 1.91, "HSE06": 2.24}, "η": {"r²SCAN": 0.5, "LAK": 0.55, "HSE06": 0.58}}, {"nucleus": "⁷¹Ga of atom 32", "is": "a metal with a share of the trapped electrons", "neighbours": "O at 1.92, 1.93, 1.95 and 2.02 Å; nearest metal Zn at 3.07 Å", "from_the_defect_Å": 1.85, "in_the_perfect_film": "O at 1.91, 1.93, 1.93, 1.94 and 2.01 Å; nearest metal Zn at 3.00 Å", "moved_from_there_Å": 0.12, "s_electrons_gained_in_r²SCAN": 0.07, "in_the_perfect_film_in_r²SCAN": {"C_Q_MHz": 22.2, "η": 0.41}, "C_Q_MHz": {"r²SCAN": 14.2, "LAK": 14.7, "HSE06": 14.9}, "η": {"r²SCAN": 0.9, "LAK": 0.76, "HSE06": 0.88}}], "other_atoms_within_4_Å": {"columns": "the atom (and its neighbours), its distance from the defect in Å, C_Q in MHz in the perfect film in r²SCAN, the same here in r²SCAN, LAK and HSE06, and η here in r²SCAN", "rows": ["In 12 (5 O, was 6 O) 1.96 89 95 85 94 0.88", "In 9 (5 O, was 6 O) 2.32 202 264 256 271 0.31", "In 0 (5 O, was 6 O) 2.57 -182 -177 -175 -187 0.94", "O 157 (InGa2Zn) 2.71 -2.27 -1.90 -1.92 -2.03 0.62", "O 138 (In3) 2.71 4.42 4.96 4.51 5.28 0.48", "O 154 (In2GaZn) 2.88 3.76 4.33 4.15 4.48 0.57", "O 152 (In3Ga) 2.92 -2.51 -2.96 -2.82 -2.84 0.67", "O 133 (InGa2) 2.95 5.42 5.69 5.15 5.92 0.50", "O 116 (In2GaZn) 3.11 1.40 -0.93 -0.92 -1.01 0.83", "O 149 (In3) 3.25 4.27 4.50 4.06 4.75 0.59", "Ga 41 (4 O) 3.61 12.6 12.4 12.3 12.6 0.58", "O 110 (In2Zn) 3.62 3.94 3.89 3.58 4.06 0.66", "O 93 (In2GaZn) 3.63 4.27 4.04 3.87 4.16 0.68", "In 2 (6 O) 3.75 157 151 150 160 0.36", "O 144 (In3Ga) 3.76 -2.02 -2.20 -2.07 -2.32 0.78", "Zn 65 (5 O) 3.78 13.1 -13.6 -14.0 -14.2 0.92", "O 108 (InGa2) 3.79 5.50 5.43 5.05 5.68 0.34", "Ga 30 (4 O) 3.98 -13.6 15.1 15.0 15.7 0.89"]}, "run_times": ["r²SCAN ground state, with core levels and field gradients, in VASP, 2 runs (167 to 168 atoms): 497 to 962 s each on 16 vCPUs (AMD EPYC, Intel Xeon).", "LAK ground state, with core levels and field gradients, in VASP (167 atoms): 863 s on 16 vCPUs (AMD EPYC).", "HSE06 ground state, with core levels and field gradients, in VASP (167 atoms): 3,560 s on 16 vCPUs (Intel Xeon)."]}